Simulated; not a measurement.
{"formula": "Sc6SeO12", "space_group": "R-3", "property": "electric field gradients and quadrupole couplings", "method": {"name": "r²SCAN", "program": "dft", "known_error": "In our tests on 74 crystals, 83 quadrupole couplings of various elements lay typically 10% from the measured ones, and within 25% four times in five, though small ones can be far off."}, "notes": ["The gradients are for atoms at rest. Vzz is the tensor's principal value of largest size. A coupling is the size of eQVzz/h, for the isotope's tabulated quadrupole moment Q (Stone, IAEA, INDC(NDS)-0833, 2021). A site's number counts its element's sites in the structure's order.", "The remaining notes are on the crystal's structure and ground state.", "The gap in r²SCAN is typically 20 to 30% too narrow, by our tests."], "structure": {"cell": {"a": 9.091, "c": 8.712}, "sites": [["Sc", "18f", 0.0406, 0.2545, 0.6417], ["Se", "3a", 0, 0, 0], ["O", "18f", 0.0283, 0.2225, 0.3993], ["O", "18f", 0.0399, 0.1841, 0.8875]], "relaxed_in": "r²SCAN", "starting_structure": "a calculated one from the Alexandria database"}, "values": {"sites": {"Sc": {"Vzz_1e21_V_per_m2": -6.51, "asymmetry": 0.16, "Vzz_axis": "towards a neighbouring O", "isotope": "45Sc", "quadrupole_coupling_size_MHz": 34.6, "highest_NQR_line_MHz": 7.4}, "Se": {"Vzz_1e21_V_per_m2": -0.182, "asymmetry": 0.0}, "O1": {"Vzz_1e21_V_per_m2": 2.4, "asymmetry": 0.75, "isotope": "17O", "quadrupole_coupling_size_MHz": 1.49, "highest_NQR_line_MHz": 0.41}, "O2": {"Vzz_1e21_V_per_m2": 14.3, "asymmetry": 0.08, "isotope": "17O", "quadrupole_coupling_size_MHz": 8.84, "highest_NQR_line_MHz": 2.65}}}, "ground_state": {"method": "r²SCAN", "program": "dft", "energy_above_hull_meV_per_atom": 2, "magnetic_order": "none"}, "run_times": {"this_property": ["r²SCAN single point with electric field gradients (19 atoms, 176 k-points): 17 s on 4 vCPUs (AMD EPYC)."]}}